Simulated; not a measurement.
{"material": "amorphous Ga₂Ti₂O₇ on monolayer MoSe₂", "family": "amorphous insulators on monolayer channels", "design": {"channel": "MoSe2", "host": "Ga", "guest": "Ti", "share": 0.5, "nitrogen": 0}, "what": "one cell of amorphous Ga₂Ti₂O₇", "formula": "Ga20Ti20O70", "method": "Quenched from the melt with the learned potential PET-MAD, which also gave the vibrations, and relaxed with its cell in r²SCAN (our DFT code). The gap with vibrations is from one snapshot, so its difference from the gap at rest is noisy. A gap is at Γ. It passes over one filled level for every 20 anions, and up to as many empty ones that are spread over fewer than ten atoms. The optical permittivity is from r²SCAN in VASP.", "check_against_measurements": {"summary": "This method failed its check, against 20 barriers for holes by photoemission on MoS₂ and WS₂ of one or more layers. A change of insulator was 1.31 eV off (root mean square), where 0.5 was allowed and predicting no change gives 1.28. The values were 1.0 eV off, and the worst, one each of TiO₂ and ZnO, 2.5 eV. Three changes of channel on silica were 0.95 eV off, against 0.57. Six conduction edges by internal photoemission were from 0.4 eV too low to 1.4 eV too high. These figures are from before hydrogen was tethered to the anions in the melt. The channel's gap, which the barrier for electrons subtracts, is unchecked, as are the density, the permittivity and the bonds.", "properties": {}}, "caveats": ["By our own rule, a cell is partly crystallised if its cations' strongest Bragg peak is over half a perfect crystal's. Glassy ones have 0.15 to 0.4 of it, and some lie between.", "The hybrid's gaps of these glasses can miss those of real films by about 2 eV either way. Silica's is 9.9 eV against a measured 8.9 (Afanas'ev and Stesmans, 2000)."], "quench_ps": 13.8, "partly_crystallised": false, "density_g_cm3": 4.176, "optical_permittivity_zz": 4.177, "gap_ev": {"r2scan": 3.448, "hse06": 4.636, "dielectric_dependent_pbe0": 5.302, "dielectric_dependent_pbe0_with_vibrations": 5.308}, "cations": {"Ga": {"anions_around": 4.45, "median_bond_angstrom": 1.888}, "Ti": {"anions_around": 5.3, "median_bond_angstrom": 1.92}}, "largest_force_left_ev_angstrom": 0.056, "structure_from_learned_potential": {"lattice_angstrom": [[11.173, 0.0, 0.0], [0.0, 11.173, 0.0], [0.0, 0.0, 11.173]], "sites_fractional": [["Ga", 0.721, 0.0748, 0.3791], ["O", 0.8572, 0.4887, 0.871], ["O", 0.0272, 0.3731, 0.3206], ["Ga", 0.1942, 0.9816, 0.0069], ["O", 0.0829, 0.2708, 0.5712], ["O", 0.2591, 0.3916, 0.7189], ["O", 0.6572, 0.3982, 0.663], ["Ti", 0.5142, 0.1241, 0.6368], ["O", 0.4587, 0.0173, 0.7409], ["O", 0.8584, 0.0144, 0.2698], ["O", 0.6872, 0.116, 0.7118], ["O", 0.0752, 0.0104, 0.5529], ["O", 0.2348, 0.4922, 0.9507], ["O", 0.7001, 0.8065, 0.1777], ["Ti", 0.7208, 0.3953, 0.2299], ["Ga", 0.1343, 0.9857, 0.7102], ["Ti", 0.8346, 0.9075, 0.1318], ["O", 0.9589, 0.7029, 0.7882], ["Ga", 0.944, 0.0486, 0.9198], ["Ti", 0.1646, 0.6481, 0.549], ["O", 0.132, 0.2472, 0.899], ["Ga", 0.4672, 0.6781, 0.6462], ["Ga", 0.4248, 0.1243, 0.8792], ["O", 0.7575, 0.8329, 0.6599], ["Ti", 0.5276, 0.3258, 0.002], ["O", 0.4991, 0.7921, 0.0485], ["O", 0.9863, 0.1711, 0.1191], ["O", 0.5002, 0.7897, 0.7649], ["O", 0.7467, 0.2203, 0.2957], ["Ti", 0.1403, 0.2854, 0.7279], ["Ti", 0.9706, 0.5538, 0.7221], ["O", 0.8981, 0.9735, 0.7734], ["O", 0.2136, 0.1343, 0.6861], ["O", 0.3848, 0.1408, 0.533], ["Ga", 0.238, 0.935, 0.2534], ["Ga", 0.3352, 0.7422, 0.0534], ["O", 0.158, 0.6163, 0.7216], ["Ti", 0.9923, 0.0111, 0.4076], ["O", 0.2756, 0.0325, 0.392], ["O", 0.0356, 0.4062, 0.0427], ["O", 0.2174, 0.5424, 0.4308], ["Ti", 0.2128, 0.3394, 0.0061], ["Ga", 0.846, 0.814, 0.8116], ["O", 0.089, 0.6044, 0.2205], ["O", 0.3134, 0.7208, 0.8911], ["Ga", 0.7893, 0.0013, 0.6496], ["Ga", 0.3886, 0.3405, 0.3781], ["Ti", 0.3476, 0.6512, 0.3545], ["Ti", 0.6172, 0.4611, 0.5237], ["O", 0.1011, 0.0131, 0.8741], ["Ga", 0.4179, 0.3853, 0.6825], ["O", 0.6571, 0.3544, 0.8918], ["O", 0.3697, 0.2618, 0.9679], ["Ti", 0.8318, 0.1672, 0.1578], ["Ti", 0.2761, 0.5741, 0.8223], ["Ga", 0.5929, 0.7619, 0.9111], ["O", 0.8132, 0.5709, 0.6581], ["Ti", 0.0108, 0.472, 0.1954], ["O", 0.2369, 0.8641, 0.6942], ["O", 0.3577, 0.6254, 0.1658], ["O", 0.3405, 0.9874, 0.9252], ["O", 0.0597, 0.7383, 0.4738], ["O", 0.0377, 0.5217, 0.5665], ["O", 0.7669, 0.0517, 0.0649], ["O", 0.2424, 0.2958, 0.4289], ["O", 0.6443, 0.5661, 0.1955], ["O", 0.4665, 0.3869, 0.524], ["O", 0.2156, 0.3189, 0.1661], ["O", 0.0711, 0.1436, 0.3663], ["O", 0.4738, 0.2473, 0.7457], ["O", 0.8698, 0.1995, 0.8903], ["O", 0.9533, 0.92, 0.0249], ["Ti", 0.5375, 0.8517, 0.2206], ["O", 0.7012, 0.4239, 0.3975], ["O", 0.6364, 0.6132, 0.855], ["Ti", 0.7795, 0.6746, 0.2564], ["Ti", 0.4918, 0.5227, 0.1621], ["O", 0.8521, 0.5201, 0.2243], ["O", 0.602, 0.9825, 0.3064], ["O", 0.7379, 0.8333, 0.9305], ["O", 0.4063, 0.9514, 0.2336], ["O", 0.348, 0.6893, 0.5329], ["O", 0.836, 0.0298, 0.4953], ["O", 0.4246, 0.5429, 0.7376], ["O", 0.429, 0.4856, 0.3157], ["O", 0.4535, 0.2072, 0.3087], ["O", 0.473, 0.4793, 0.0026], ["O", 0.9124, 0.765, 0.2167], ["Ga", 0.3609, 0.8777, 0.796], ["Ga", 0.107, 0.4018, 0.462], ["O", 0.2452, 0.7669, 0.3204], ["O", 0.017, 0.3936, 0.7707], ["O", 0.0725, 0.9127, 0.306], ["O", 0.572, 0.1542, 0.9535], ["Ga", 0.7027, 0.1923, 0.8583], ["O", 0.2163, 0.8439, 0.0973], ["Ga", 0.0648, 0.7437, 0.3042], ["Ga", 0.7534, 0.698, 0.569], ["Ti", 0.2073, 0.1436, 0.507], ["Ga", 0.9443, 0.3511, 0.9202], ["O", 0.5646, 0.3547, 0.1612], ["O", 0.7816, 0.7, 0.4111], ["O", 0.2019, 0.0671, 0.1469], ["O", 0.5925, 0.0861, 0.4938], ["Ga", 0.1193, 0.1948, 0.2145], ["O", 0.7978, 0.3249, 0.1044], ["O", 0.4932, 0.7382, 0.3249], ["Ti", 0.4499, 0.0665, 0.3739], ["Ti", 0.7133, 0.4911, 0.7988], ["O", 0.5984, 0.6278, 0.56]]}, "structure_after_r2scan": {"lattice_angstrom": [[11.643, -0.112, -0.197], [-0.112, 11.082, -0.529], [-0.197, -0.529, 10.729]], "sites_fractional": [["Ga", 0.702, 0.0941, 0.3951], ["O", 0.8507, 0.4925, 0.8662], ["O", 0.0371, 0.3502, 0.3025], ["Ga", 0.1893, 0.9618, 0.0079], ["O", 0.1093, 0.2945, 0.5536], ["O", 0.2678, 0.3745, 0.7428], ["O", 0.6823, 0.3769, 0.6764], ["Ti", 0.522, 0.1367, 0.67], ["O", 0.4301, 0.03, 0.7414], ["O", 0.864, 0.006, 0.2457], ["O", 0.676, 0.1002, 0.7347], ["O", 0.0286, 0.9736, 0.554], ["O", 0.2347, 0.4977, 0.9649], ["O", 0.6921, 0.814, 0.1822], ["Ti", 0.7158, 0.3961, 0.2293], ["Ga", 0.1242, 0.9754, 0.6947], ["Ti", 0.8329, 0.8812, 0.1046], ["O", 0.951, 0.7066, 0.7592], ["Ga", 0.9685, 0.077, 0.9268], ["Ti", 0.1996, 0.6846, 0.5784], ["O", 0.1113, 0.2447, 0.8883], ["Ga", 0.4821, 0.6634, 0.6547], ["Ga", 0.4092, 0.101, 0.9081], ["O", 0.7543, 0.8408, 0.6735], ["Ti", 0.5147, 0.3168, 0.9828], ["O", 0.5044, 0.8001, 0.044], ["O", 0.9893, 0.1536, 0.1004], ["O", 0.5069, 0.798, 0.7695], ["O", 0.7396, 0.2121, 0.2949], ["Ti", 0.1328, 0.2904, 0.7219], ["Ti", 0.9501, 0.5501, 0.6867], ["O", 0.9035, 0.9903, 0.7742], ["O", 0.1854, 0.1284, 0.6652], ["O", 0.3799, 0.201, 0.5664], ["Ga", 0.2331, 0.9263, 0.2595], ["Ga", 0.346, 0.7512, 0.0469], ["O", 0.1681, 0.6011, 0.7155], ["Ti", 0.9826, 0.0024, 0.4012], ["O", 0.2879, 0.0355, 0.4057], ["O", 0.0322, 0.4129, 0.0402], ["O", 0.2285, 0.5568, 0.4494], ["Ti", 0.2055, 0.3409, 0.0013], ["Ga", 0.8668, 0.8333, 0.8253], ["O", 0.0613, 0.5897, 0.2467], ["O", 0.3227, 0.7155, 0.8771], ["Ga", 0.7902, 0.0033, 0.653], ["Ga", 0.4025, 0.3534, 0.3759], ["Ti", 0.3659, 0.6625, 0.3641], ["Ti", 0.6505, 0.4643, 0.5471], ["O", 0.1095, 0.0048, 0.8706], ["Ga", 0.4098, 0.3653, 0.6624], ["O", 0.6714, 0.3389, 0.9307], ["O", 0.3557, 0.2512, 0.9649], ["Ti", 0.8391, 0.156, 0.1646], ["Ti", 0.2788, 0.5556, 0.8224], ["Ga", 0.6003, 0.761, 0.9103], ["O", 0.7965, 0.5615, 0.6177], ["Ti", 0.9798, 0.4571, 0.1965], ["O", 0.2312, 0.8522, 0.6836], ["O", 0.3813, 0.6453, 0.1627], ["O", 0.337, 0.9615, 0.9386], ["O", 0.079, 0.7406, 0.5048], ["O", 0.0118, 0.5145, 0.5406], ["O", 0.7628, 0.0773, 0.0352], ["O", 0.2548, 0.3101, 0.408], ["O", 0.6422, 0.5715, 0.1888], ["O", 0.4921, 0.402, 0.5226], ["O", 0.2127, 0.3071, 0.1558], ["O", 0.0778, 0.1265, 0.3719], ["O", 0.4972, 0.2781, 0.7698], ["O", 0.874, 0.2106, 0.8811], ["O", 0.9408, 0.9156, 0.9907], ["Ti", 0.538, 0.849, 0.2244], ["O", 0.6978, 0.4225, 0.3964], ["O", 0.6273, 0.6039, 0.8492], ["Ti", 0.7734, 0.6831, 0.2495], ["Ti", 0.4933, 0.5259, 0.1542], ["O", 0.8371, 0.5242, 0.246], ["O", 0.5937, 0.9976, 0.3005], ["O", 0.7455, 0.8251, 0.9396], ["O", 0.4004, 0.9402, 0.2338], ["O", 0.3699, 0.7103, 0.544], ["O", 0.8187, 0.0426, 0.4937], ["O", 0.414, 0.5346, 0.7229], ["O", 0.422, 0.4961, 0.3071], ["O", 0.4502, 0.2073, 0.3023], ["O", 0.4683, 0.4747, 0.9875], ["O", 0.8915, 0.7485, 0.1655], ["Ga", 0.3611, 0.8647, 0.7878], ["Ga", 0.1212, 0.4231, 0.4468], ["O", 0.253, 0.7676, 0.3325], ["O", 0.0141, 0.4018, 0.7537], ["O", 0.0694, 0.8902, 0.3042], ["O", 0.5566, 0.1462, 0.9607], ["Ga", 0.7138, 0.1682, 0.9018], ["O", 0.2144, 0.8272, 0.0933], ["Ga", 0.0914, 0.7312, 0.3349], ["Ga", 0.7497, 0.7078, 0.5641], ["Ti", 0.2275, 0.1713, 0.5001], ["Ga", 0.9444, 0.3618, 0.9005], ["O", 0.5621, 0.3561, 0.1524], ["O", 0.7908, 0.7368, 0.409], ["O", 0.1943, 0.0556, 0.1586], ["O", 0.5708, 0.1037, 0.5045], ["Ga", 0.1128, 0.1959, 0.2179], ["O", 0.8303, 0.3247, 0.1355], ["O", 0.5011, 0.7539, 0.347], ["Ti", 0.4485, 0.0706, 0.3661], ["Ti", 0.7025, 0.4649, 0.8308], ["O", 0.6019, 0.6293, 0.5547]]}, "run_times": ["r²SCAN and HSE06 on the channel in our DFT code, 2 runs (3 to 12 atoms): 10 to 58 s each on 16 vCPUs (AMD EPYC).", "melt, quench and vibrations of the glass with PET-MAD, 6 runs (110 atoms): 2,395 to 4,242 s each on 4 vCPUs (AMD EPYC).", "r²SCAN relaxation of the glass in our DFT code, 6 runs (110 atoms): 220 to 949 s each on 16 vCPUs (AMD EPYC, Intel Xeon).", "levels of the glass in our DFT code, once with HSE06 and twice with dielectric-dependent PBE0, 6 runs (110 atoms): 337 to 811 s each on 16 vCPUs (AMD EPYC, Intel Xeon).", "melt and quench of the film with PET-MAD, 16 runs (144 atoms): 2,376 to 3,022 s each on 4 vCPUs (AMD EPYC).", "relaxation of the sheet on the film with PET-MAD and D3, 16 runs (180 atoms): 436 to 710 s each on 4 vCPUs (AMD EPYC).", "r²SCAN+rVV10 relaxation of the stack in our DFT code, 16 runs (180 atoms): 80 to 238 s each on 16 vCPUs (AMD EPYC, Intel Xeon)."]}